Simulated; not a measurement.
{"formula": "Sr3In2Bi4", "space_group": "Pnnm", "property": "plasma frequency and Fermi velocity", "method": {"name": "r²SCAN+rVV10", "program": "The DFT code and BoltzTraP2 26.3.1", "known_error": "In our tests on 28 metals, its plasma frequencies missed the measured ones by 13% in the median and were mostly too high, most of all in the magnets Fe and FeSn, at 1.7 and 2.6 times the measured."}, "caution": "Some of these results are doubtful; see the notes after them.", "structure": {"cell": {"a": 7.298, "b": 17.905, "c": 4.901}, "sites": [["Sr", "2a", 0, 0, 0], ["Sr", "4g", 0.3019, 0.1965, 0], ["In", "4g", 0.1463, 0.4119, 0], ["Bi", "4g", 0.2168, 0.829, 0], ["Bi", "4g", 0.252, 0.5716, 0]], "relaxed_in": "r²SCAN+rVV10", "starting_structure": "a calculated one from the Alexandria database"}, "values": {"plasma_frequency_eV": null, "rms_fermi_velocity_1e5_m_per_s": null, "resistivity_times_mean_free_path_1e-16_ohm_m2": null}, "ground_state": {"method": "r²SCAN+rVV10", "program": "dft", "energy_above_hull_meV_per_atom": 7, "magnetic_order": "none"}, "notes_on_the_results": {"notes": ["BoltzTraP2 interpolated the bands from 2915 irreducible k-points. The sums over the Fermi surface are at 300 K, without spin–orbit coupling. The plasma frequency is Drude's, unscreened. All electrons are taken to have one mean free path λ, which isn't calculated. Correlations that make electrons heavier are left out. The figures below failed a check, so they are only a guide, and aren't given as values.", "The plasma frequency is 0.30 eV along c, 0.29 along b and 0.28 along a, with a root mean square of 0.29. The root-mean-square velocity is 2.66 × 10⁵ m/s. On their own k-mesh, these sums have 0.016 states per eV and atom at the Fermi level.", "The resistivity times λ is 1600 × 10⁻¹⁶ Ω m² along a, 1600 along b and 1700 along c, with a harmonic mean of 1600. A product of over 999 isn't given as a value, since it is only rough, and the k-mesh's noise can make it far too low.", "With under 0.02 states per eV and atom at the Fermi level the sums are unsure, since the k-meshes may miss or misjudge such small pockets of carriers.", "The remaining notes are on the crystal's structure and ground state.", "The ground state's bands, in r²SCAN+rVV10, touch or overlap only slightly, and that functional can close a real gap.", "Spin–orbit coupling takes the ground state's density of states at the Fermi level from 0.02 to 0.09 per eV per atom."]}, "run_times": {"this_property": ["r²SCAN+rVV10 single point with band energies, 12 runs (18 atoms, 80 k-points): from 18 s (bands at 32 k-points) to 3.0 min (bands at 1,458 k-points) on 16 vCPUs, summing to 16 min.", "BoltzTraP2, band interpolation and Boltzmann transport, 6 runs (18 atoms): from 2 s (8 bands, 32 irreducible k-points) to 51 s (8 bands, 2,915 irreducible k-points) on 4 vCPUs (AMD EPYC), summing to 66 s.", "Together these used 4.4 vCPU-hours."]}}